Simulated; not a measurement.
{"series": "Core levels of the products of the adsorption of HCl on hydroxylated HfO₂", "what_changes": "its form and face", "about": "These values are gathered from the members' own records, and the series may have further members that aren't given here. A pair of members is compared in the methods that have both. The methods disagree on it if two put it in opposite orders, each by more than any stated margin, and it's otherwise too close to tell if one is within that margin. Signs are counted likewise. A percentage is null where the mean size is within the margin. Agreement between methods doesn't show that they're right.", "quantities": [{"quantity": "Cl 2p3/2 binding energy from the clean face's vacuum level, in eV", "methods_and_checks": ["Plane-wave PAW DFT in VASP 6.6.1, as the difference of total energies with and without a core hole, corrected on a surface for the hole's periodic images. Each functional takes the same structure, which r²SCAN+rVV10 in our DFT code relaxed, mostly from a learned potential's proposal. Each element's binding energies are tied to one measured line, so the functionals' agreement on their size shows little, and it's their changes between members that test them. The runs have a frozen core, and on our test molecules r²SCAN's 2p shifts of Al, Si, P and S were on average 6 to 7% larger than all-electron PySCF's, by up to 0.6 eV, and some metals' were off by as large a share or more. A small shift whose initial- and final-state parts nearly cancel can be off by a larger one. A member with unlike atoms of an element gives the sort that its note names. Unless the quantity names an element, that atom can be of another element from one member to the next, as the one that binds comes first. Outside metals each face has its own zero, its vacuum level, so a change of binding energy between faces includes that of their potentials, and spectra wouldn't show it as it stands. Members can differ in their site and coverage, and their own records have the known errors."], "members": [{"member": "hydroxylated monoclinic HfO₂(-111), with 2.3 terminal OH and 2.3 bridging OH per nm²", "note": "2p3/2 of Cl, bonded to Hf of the surface; its sort is unchecked against measurements", "r²SCAN": 202.86, "HSE06": 202.85, "PBEsol": 202.94}, {"member": "hydroxylated monoclinic HfO₂(001), with 7.6 bridging OH per nm²", "note": "2p3/2 of Cl, bonded to Hf of the surface; its sort is unchecked against measurements", "r²SCAN": 203.12, "HSE06": 203.13, "PBEsol": 203.2}, {"member": "amorphous HfO₂ with 6.7 OH per nm²", "note": "2p3/2 of Cl, bonded to Hf of the surface; its sort is unchecked against measurements", "r²SCAN": 202.97, "HSE06": 203.02, "PBEsol": 203.01}], "agreement": {"margin": 0.1, "all methods": {"on_each_member's_sign": {"agree": 3, "disagree": 0}, "on_each_pair's_order": {"agree": 2, "disagree": 0, "too_close_to_tell": 1}}, "HSE06 against r²SCAN": {"on_each_member's_sign": {"agree": 3, "disagree": 0}, "on_each_pair's_order": {"agree": 3, "disagree": 0}, "mean_difference": 0.0167, "mean_absolute_difference_as_percent_of_the_mean_size": 0.0, "mean_absolute_difference_in_changes_between_members_as_percent_of_their_mean_size": 23.1}, "PBEsol against r²SCAN": {"on_each_member's_sign": {"agree": 3, "disagree": 0}, "on_each_pair's_order": {"agree": 2, "disagree": 0, "too_close_to_tell": 1}, "mean_difference": 0.0667, "mean_absolute_difference_as_percent_of_the_mean_size": 0.0, "mean_absolute_difference_in_changes_between_members_as_percent_of_their_mean_size": 15.4}}}, {"quantity": "shift from free HCl's Cl bonded to H, in eV", "methods_and_checks": ["Plane-wave PAW DFT in VASP 6.6.1, as the difference of total energies with and without a core hole, corrected on a surface for the hole's periodic images. Each functional takes the same structure, which r²SCAN+rVV10 in our DFT code relaxed, mostly from a learned potential's proposal. Each element's binding energies are tied to one measured line, so the functionals' agreement on their size shows little, and it's their changes between members that test them. The runs have a frozen core, and on our test molecules r²SCAN's 2p shifts of Al, Si, P and S were on average 6 to 7% larger than all-electron PySCF's, by up to 0.6 eV, and some metals' were off by as large a share or more. A small shift whose initial- and final-state parts nearly cancel can be off by a larger one. A member with unlike atoms of an element gives the sort that its note names. Unless the quantity names an element, that atom can be of another element from one member to the next, as the one that binds comes first. Outside metals each face has its own zero, its vacuum level, so a change of binding energy between faces includes that of their potentials, and spectra wouldn't show it as it stands. Members can differ in their site and coverage, and their own records have the known errors."], "members": [{"member": "hydroxylated monoclinic HfO₂(-111), with 2.3 terminal OH and 2.3 bridging OH per nm²", "note": "2p3/2 of Cl, bonded to Hf of the surface; counted from free HCl's Cl bonded to H; its sort is unchecked against measurements", "r²SCAN": -4.53, "HSE06": -4.54, "PBEsol": -4.45}, {"member": "hydroxylated monoclinic HfO₂(001), with 7.6 bridging OH per nm²", "note": "2p3/2 of Cl, bonded to Hf of the surface; counted from free HCl's Cl bonded to H; its sort is unchecked against measurements", "r²SCAN": -4.27, "HSE06": -4.26, "PBEsol": -4.19}, {"member": "amorphous HfO₂ with 6.7 OH per nm²", "note": "2p3/2 of Cl, bonded to Hf of the surface; counted from free HCl's Cl bonded to H; its sort is unchecked against measurements", "r²SCAN": -4.42, "HSE06": -4.37, "PBEsol": -4.38}], "agreement": {"margin": 0.1, "all methods": {"on_each_member's_sign": {"agree": 3, "disagree": 0}, "on_each_pair's_order": {"agree": 2, "disagree": 0, "too_close_to_tell": 1}}, "HSE06 against r²SCAN": {"on_each_member's_sign": {"agree": 3, "disagree": 0}, "on_each_pair's_order": {"agree": 3, "disagree": 0}, "mean_difference": 0.0167, "mean_absolute_difference_as_percent_of_the_mean_size": 0.5, "mean_absolute_difference_in_changes_between_members_as_percent_of_their_mean_size": 23.1}, "PBEsol against r²SCAN": {"on_each_member's_sign": {"agree": 3, "disagree": 0}, "on_each_pair's_order": {"agree": 2, "disagree": 0, "too_close_to_tell": 1}, "mean_difference": 0.0667, "mean_absolute_difference_as_percent_of_the_mean_size": 1.5, "mean_absolute_difference_in_changes_between_members_as_percent_of_their_mean_size": 15.4}}}, {"quantity": "shift from the substrate's own line, of a surface atom that the species has changed, in eV", "methods_and_checks": ["Plane-wave PAW DFT in VASP 6.6.1, as the difference of total energies with and without a core hole, corrected on a surface for the hole's periodic images. Each functional takes the same structure, which r²SCAN+rVV10 in our DFT code relaxed, mostly from a learned potential's proposal. Each element's binding energies are tied to one measured line, so the functionals' agreement on their size shows little, and it's their changes between members that test them. The runs have a frozen core, and on our test molecules r²SCAN's 2p shifts of Al, Si, P and S were on average 6 to 7% larger than all-electron PySCF's, by up to 0.6 eV, and some metals' were off by as large a share or more. A small shift whose initial- and final-state parts nearly cancel can be off by a larger one. A member with unlike atoms of an element gives the sort that its note names. Unless the quantity names an element, that atom can be of another element from one member to the next, as the one that binds comes first. Outside metals each face has its own zero, its vacuum level, so a change of binding energy between faces includes that of their potentials, and spectra wouldn't show it as it stands. Members can differ in their site and coverage, and their own records have the known errors."], "members": [{"member": "hydroxylated monoclinic HfO₂(-111), with 2.3 terminal OH and 2.3 bridging OH per nm²", "note": "4f7/2 of surface Hf bonded to 6 O, and to Cl of the species; its sort is unchecked against measurements", "r²SCAN": 0.08, "HSE06": 0.09, "PBEsol": 0.08}, {"member": "hydroxylated monoclinic HfO₂(001), with 7.6 bridging OH per nm²", "note": "4f7/2 of surface Hf bonded to 6 O, and to Cl of the species; its sort is unchecked against measurements", "r²SCAN": 0.44, "HSE06": 0.45, "PBEsol": 0.41}, {"member": "amorphous HfO₂ with 6.7 OH per nm²", "note": "4f7/2 of surface Hf bonded to 6 O, and to Cl of the species; its sort is unchecked against measurements", "r²SCAN": 1.0, "HSE06": 1.06, "PBEsol": 0.92}], "agreement": {"margin": 0.1, "all methods": {"on_each_member's_sign": {"agree": 2, "disagree": 0, "too_close_to_tell": 1}, "on_each_pair's_order": {"agree": 3, "disagree": 0}}, "HSE06 against r²SCAN": {"on_each_member's_sign": {"agree": 2, "disagree": 0, "too_close_to_tell": 1}, "on_each_pair's_order": {"agree": 3, "disagree": 0}, "mean_difference": 0.0267, "mean_absolute_difference_as_percent_of_the_mean_size": 5.3, "mean_absolute_difference_in_changes_between_members_as_percent_of_their_mean_size": 5.4}, "PBEsol against r²SCAN": {"on_each_member's_sign": {"agree": 2, "disagree": 0, "too_close_to_tell": 1}, "on_each_pair's_order": {"agree": 3, "disagree": 0}, "mean_difference": -0.0367, "mean_absolute_difference_as_percent_of_the_mean_size": 7.2, "mean_absolute_difference_in_changes_between_members_as_percent_of_their_mean_size": 8.7}}}]}